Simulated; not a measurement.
{"what": "The passage of one Ni atom through monolayer 1H-MoSe₂ with one Se vacancy in the upper face.", "series": ["Metals through monolayer 1H-MoSe₂ with one Se vacancy in the upper face (the metal changes)", "Ni through openings in monolayer 1H-MoSe₂ (the opening changes)", "Ni through sheets with one chalcogen vacancy in the upper face (the sheet changes)"], "method": "Plane-wave PAW DFT in our DFT code, with a smooth cutoff about 480 eV, Gaussian smearing of 0.01 eV, a dipole correction and a search for lower electronic states at each minimum and top. Structures, and every value that names no other method, are from r²SCAN+rVV10 on Γ alone, at its own lattice constant. The values of HSE06+rVV10, rev-vdW-DF2, RPBE are single points at those structures, and not their own minima or saddles. HSE06's rVV10 has our DFT code's own fitted damping. RPBE has no dispersion. Each value under energies includes the change that r²SCAN+rVV10 gave on a Γ-centred 3×3 k-mesh. The periodic cell is neutral, with one guest, and the sheet free-standing, with no substrate, metal film or field. Energies are static, with no zero-point or thermal terms, and with collinear spin and no spin–orbit coupling.", "search": "The learned potential PET-MAD-S 1.6 proposed the structures: it dropped the atom on up to ten spots of each face (or of one, where they're alike) and put it at 16 random places in the sheet, all within 2.5 Å of the defect's middle, and relaxed 14 ways through, of which 3 had their minima relaxed in DFT. The minima and tops given here were then relaxed in r²SCAN+rVV10, with every atom free and the cell fixed, the tops by a climbing elastic band. The atom was also dropped into the widest channel in r²SCAN+rVV10 itself. The path is the lowest over all those hops, which may be joined through copies by symmetry. Hops that looked far lower than the highest weren't climbed. No path was tried on which the atom stays behind in place of one of the sheet's, so a lower route may exist.", "lab_check": "The barriers are unchecked, as we found no measured one for a metal's passage through a known opening. Against related measurements, mostly on supported sheets or bulk crystals, r²SCAN+rVV10 missed two of our marks. Taking a top under the free atom's energy plus 0.3 eV as passable, it gave 4 of 5 reported outcomes (3 of them inferred with DFT's help), but not the only one that was blocked, Au at bilayer silica. For K on graphene it gave a binding 46% (0.46 eV) stronger, and a height just over 7% lower, than those on graphite, against marks of 25% and 7%. It met our marks on 6 bond lengths in graphene's holes (1.2% off on average; 4 are EXAFS fits of N-doped carbon powders) and on adatoms' sites and magnetism (5 of 6 right, but not Co's site).", "known_errors": "The search can miss a lower path or minimum. A second one, with other random starts and twice the effort, moved 5 of 58 random cases' barriers by over 0.1 eV: one down by 0.4 eV (53%), and four up by 8 to 14%. Another learned potential led DFT to a barrier over 0.1 eV lower in 2 of 27 (by 4 to 5%), and to such a deeper minimum in 1 of 28 (by 7% of its binding). Cells about twice as large moved 10 barriers by 0.05 eV on average (1.5% of their mean, but 45% of the smallest), and their binding energies by up to 7%, though the cases that depend most on the k-mesh weren't among them. In 4 cases VASP, on the same structures, differed by up to 0.02 eV in the barrier (at most 8%) and up to 0.13 eV in the binding energy (29% of that one).", "definitions": "A minimum counts if the guest has pulled none of the sheet's atoms from its place and lies within 3.3 Å of the defect's axis, or else only where no other was found. A landing is the lowest such one that an atom dropped from that side relaxed into, which can lie within the sheet, or at which the proposed paths stopped at over 2.2 Å from the middle on that side, if the way from there has the same top. A barrier is the path's top over that landing, so it leaves out the energy to get away again afterwards. The binding energy is the free atom's and the empty sheet's, less that of the deepest minimum that counts, which needn't lie on the path. A height is over the sheet's middle plane, as that lies about the atom. The solid metal is fcc Ni.", "empty_sheet": {"cell": "Mo27Se53", "unstrained_lattice_constant_A": 3.304, "faces_are_alike": false, "widest_straight_channel_radius_to_the_nuclei_A": 1.83, "cell_moment_muB": {"r²SCAN+rVV10": 0.0, "HSE06+rVV10": 0.0, "rev-vdW-DF2": 0.0, "RPBE": 0.0}, "highest_filled_and_lowest_empty_level_from_the_upper_vacuum_eV": {"r²SCAN+rVV10": [-5.6, -4.42], "HSE06+rVV10": [-5.84, -4.23]}, "about": "This is the lowest form that was found from starts near the plain cut. One whose atoms have hopped to other sites could be lower.", "largest_move_as_the_opening_relaxed_A": 0.16}, "free_atom_moment_muB": {"r²SCAN+rVV10": 2.0, "HSE06+rVV10": 2.0, "rev-vdW-DF2": 2.0, "RPBE": 2.0}, "energies": {"barrier_from_above_eV": {"r²SCAN+rVV10": 2.58, "HSE06+rVV10": 2.71, "rev-vdW-DF2": 2.64, "RPBE": 2.82}, "barrier_from_below_eV": {"r²SCAN+rVV10": 1.14, "HSE06+rVV10": 1.03, "rev-vdW-DF2": 1.15, "RPBE": 1.42}, "binding_energy_eV": {"r²SCAN+rVV10": 4.27, "HSE06+rVV10": 3.62, "rev-vdW-DF2": 4.47, "RPBE": 3.63}, "top_over_the_free_atom_eV": {"r²SCAN+rVV10": -1.69, "HSE06+rVV10": -0.91, "rev-vdW-DF2": -1.83, "RPBE": -0.82}, "deepest_minimum_over_the_solid_metal_eV": {"r²SCAN+rVV10": 0.58}, "top_over_the_solid_metal_eV": {"r²SCAN+rVV10": 3.16}, "deepest_minimum_over_an_adatom_on_the_perfect_sheet_eV": {"r²SCAN+rVV10": -1.42, "HSE06+rVV10": -1.65, "rev-vdW-DF2": -1.46, "RPBE": -1.37}, "top_over_an_adatom_on_the_perfect_sheet_eV": {"r²SCAN+rVV10": 1.16, "HSE06+rVV10": 1.07, "rev-vdW-DF2": 1.17, "RPBE": 1.44}}, "agreement": {"barrier_from_above": "The 4 functionals span 0.24 eV (9% of r²SCAN+rVV10's value), and agree on the sign.", "binding_energy": "The 4 functionals span 0.85 eV (20% of r²SCAN+rVV10's value), and agree on the sign.", "top_over_the_free_atom": "The 4 functionals span 1.01 eV (60% of r²SCAN+rVV10's value), and agree on the sign."}, "rates": {"about": "log₁₀ of the passages a second of an atom at the upper landing, by Arrhenius's law with an assumed, and not calculated, attempt frequency of 10¹³ per second. It leaves out getting away on the far side, and the atom's leaving by easier ways.", "at_100_C": {"r²SCAN+rVV10": -21.8, "HSE06+rVV10": -23.6, "rev-vdW-DF2": -22.7, "RPBE": -25.1, "spread_in_decades": 3.2}, "at_400_C": {"r²SCAN+rVV10": -6.3, "HSE06+rVV10": -7.3, "rev-vdW-DF2": -6.8, "RPBE": -8.1, "spread_in_decades": 1.8}}, "landing_from_above": {"height_A": 1.62, "nearest_neighbours_A": {"Mo": [2.48, 2.48, 2.48]}, "guest_hirshfeld_moment_muB": 0.0, "guest_bader_charge_e": -0.07, "largest_move_of_a_sheet_atom_A": 0.07, "cell_moment_muB": {"r²SCAN+rVV10": 0.0, "HSE06+rVV10": 0.0, "rev-vdW-DF2": 0.0, "RPBE": 0.0}, "highest_filled_and_lowest_empty_level_from_the_upper_vacuum_eV": {"r²SCAN+rVV10": [-5.46, -4.29], "HSE06+rVV10": [-5.72, -4.14]}}, "landing_from_below": {"height_A": -2.57, "nearest_neighbours_A": {"Se": [2.2, 2.2, 2.24], "Mo": [2.55]}, "guest_hirshfeld_moment_muB": 0.0, "guest_bader_charge_e": 0.26, "largest_move_of_a_sheet_atom_A": 0.17, "cell_moment_muB": {"r²SCAN+rVV10": 0.0, "HSE06+rVV10": 0.0, "rev-vdW-DF2": 0.0, "RPBE": 0.0}, "highest_filled_and_lowest_empty_level_from_the_upper_vacuum_eV": {"r²SCAN+rVV10": [-5.46, -4.4], "HSE06+rVV10": [-5.79, -4.24]}}, "top_of_the_path": {"height_A": -0.08, "nearest_neighbours_A": {"Mo": [2.25, 2.25, 2.28], "Se": [2.41, 2.52, 2.52, 2.52, 2.52]}, "guest_hirshfeld_moment_muB": 0.0, "guest_bader_charge_e": -0.01, "largest_move_of_a_sheet_atom_A": 0.43, "cell_moment_muB": {"r²SCAN+rVV10": 0.0, "HSE06+rVV10": 2.0, "rev-vdW-DF2": 0.0, "RPBE": 0.0}, "highest_filled_and_lowest_empty_level_from_the_upper_vacuum_eV": {"r²SCAN+rVV10": [-5.06, -4.62], "HSE06+rVV10": [-5.48, -4.64]}, "energy_of_bending_the_sheet_alone_eV": 2.21}, "path": {"about": "From above to below, in r²SCAN+rVV10, without the finer mesh. Energies count from the landing from above, and the images' include the smearing's entropy.", "steps": [{"minimum_eV": 0.0, "height_A": 1.62, "nearest_neighbours_A": {"Mo": [2.48, 2.48, 2.48]}}, {"hop": "climbed", "top_eV": 2.58, "images_height_A": [1.62, 1.54, 1.13, 0.65, -0.08, -0.65, -0.89], "images_eV": [0.0, 0.3, 0.7, 1.37, 2.59, 1.92, 1.74], "images_cell_moment_muB": [0, 0, 0, 0, 0, 0, 0]}, {"minimum_eV": 1.74, "height_A": -0.89, "nearest_neighbours_A": {"Se": [2.26, 2.26, 2.27], "Mo": [2.28, 2.31, 2.31]}}, {"hop": "climbed", "top_eV": 1.89, "images_height_A": [-0.89, -1.07, -1.44, -1.74, -2.03], "images_eV": [1.74, 1.79, 1.89, 1.8, 1.71], "images_cell_moment_muB": [0, 0, 0, 0, 0]}, {"minimum_eV": 1.71, "height_A": -2.03, "nearest_neighbours_A": {"Se": [2.15, 2.15, 2.17], "Mo": [2.74, 2.76, 2.76]}}, {"hop": "climbed", "top_eV": 2.49, "images_height_A": [-2.03, -2.5, -2.74, -2.67, -2.57], "images_eV": [1.71, 1.98, 2.49, 1.88, 1.44], "images_cell_moment_muB": [0, 0, 0, 0, 0]}, {"minimum_eV": 1.44, "height_A": -2.57, "nearest_neighbours_A": {"Se": [2.2, 2.2, 2.24], "Mo": [2.55]}}], "crosses_this_far_from_the_axis_A": 1.8, "higher_paths_tops_eV": [3.32, 3.33]}, "structures": {"about": "Cartesian positions in Å, from r²SCAN+rVV10, of the guest and of 24 of the sheet's atoms about its way.", "cell": [[14.866, 8.583, 0.0], [-14.866, 8.583, 0.0], [0.0, 0.0, 17.0]], "empty": ["Mo 3.26 -1.88 -0.04", "Mo 1.57 0.90 -0.10", "Se 3.19 0.00 1.62", "Se 3.29 0.02 -1.70", "Mo -1.57 0.90 -0.10", "Se 0.00 0.00 -1.81", "Mo -3.29 3.79 0.00", "Se -1.60 2.76 1.62", "Se -1.66 2.84 -1.70", "Mo 0.00 3.77 -0.04", "Se 1.60 2.76 1.62", "Se 1.66 2.84 -1.70", "Se 0.00 5.67 1.65", "Se 0.00 5.72 -1.65", "Mo 3.29 3.79 0.00", "Mo -3.26 -1.88 -0.04", "Se -1.59 -2.76 1.62", "Se -1.63 -2.86 -1.70", "Mo 0.00 -1.81 -0.10", "Se 1.59 -2.76 1.62", "Se 1.63 -2.86 -1.70", "Mo -4.93 0.95 0.00", "Se -3.19 0.00 1.62", "Se -3.29 0.02 -1.70"], "landing_from_above": ["Ni 0.00 0.00 1.52", "Mo 3.27 -1.89 -0.03", "Mo 1.63 0.94 -0.09", "Se 3.21 0.00 1.63", "Se 3.32 0.01 -1.71", "Mo -1.63 0.94 -0.09", "Se 0.00 0.00 -1.76", "Mo -3.29 3.80 0.00", "Se -1.61 2.78 1.63", "Se -1.66 2.87 -1.71", "Mo 0.00 3.78 -0.03", "Se 1.61 2.78 1.63", "Se 1.66 2.87 -1.71", "Se 0.00 5.68 1.65", "Se 0.00 5.73 -1.65", "Mo 3.29 3.80 0.00", "Mo -3.27 -1.89 -0.03", "Se -1.61 -2.78 1.63", "Se -1.65 -2.88 -1.71", "Mo 0.00 -1.88 -0.09", "Se 1.61 -2.78 1.63", "Se 1.65 -2.87 -1.71", "Mo -4.94 0.95 0.00", "Se -3.21 0.00 1.63", "Se -3.32 0.01 -1.71"], "landing_from_below": ["Ni -1.71 0.99 -2.72", "Mo 3.26 -1.88 -0.03", "Mo 1.57 0.92 -0.11", "Se 3.18 0.01 1.61", "Se 3.31 0.03 -1.69", "Mo -1.56 0.90 -0.18", "Se 0.09 -0.05 -1.89", "Mo -3.31 3.80 -0.02", "Se -1.59 2.73 1.54", "Se -1.66 2.98 -1.79", "Mo 0.03 3.79 -0.06", "Se 1.59 2.76 1.60", "Se 1.69 2.85 -1.71", "Se 0.00 5.67 1.65", "Se 0.02 5.75 -1.65", "Mo 3.30 3.79 0.01", "Mo -3.27 -1.92 -0.06", "Se -1.60 -2.76 1.60", "Se -1.63 -2.89 -1.71", "Mo -0.01 -1.82 -0.11", "Se 1.58 -2.75 1.61", "Se 1.64 -2.88 -1.69", "Mo -4.94 0.97 -0.02", "Se -3.16 0.01 1.54", "Se -3.41 -0.06 -1.79"], "top_of_the_path": ["Ni 0.00 1.83 -0.13", "Mo 3.34 -1.91 -0.04", "Mo 1.97 0.75 -0.11", "Se 3.38 -0.08 1.70", "Se 3.48 -0.08 -1.82", "Mo -1.97 0.75 -0.11", "Se 0.00 -0.02 -1.68", "Mo -3.33 3.82 0.00", "Se -1.63 2.77 1.54", "Se -1.68 2.89 -1.67", "Mo 0.00 4.11 -0.01", "Se 1.63 2.77 1.54", "Se 1.68 2.89 -1.67", "Se 0.00 5.84 1.75", "Se 0.00 5.89 -1.71", "Mo 3.33 3.82 0.00", "Mo -3.34 -1.91 -0.04", "Se -1.62 -2.76 1.63", "Se -1.66 -2.87 -1.69", "Mo 0.00 -1.90 -0.09", "Se 1.62 -2.76 1.63", "Se 1.66 -2.87 -1.69", "Mo -5.00 0.91 -0.02", "Se -3.38 -0.08 1.70", "Se -3.48 -0.08 -1.82"]}, "run_times": ["relaxation with r²SCAN+rVV10 in our DFT code (3 atoms): 7 s on 8 vCPUs (AMD EPYC).", "starting structures, relaxed by the learned potential PET-MAD-S 1.6 (80 atoms): 46 s on 4 vCPUs (AMD EPYC).", "r²SCAN+rVV10 relaxations in our DFT code, with searches for lower electronic states, 22 runs (80 to 81 atoms): 147 to 875 s each on 16 vCPUs (AMD EPYC, Intel Xeon).", "a search for resting places and paths, by the learned potential PET-MAD-S 1.6 (81 atoms): 1,621 s on 8 vCPUs (AMD EPYC).", "r²SCAN+rVV10 climbing elastic band in our DFT code, with a search for lower electronic states at its top, 6 runs (81 atoms): 525 to 1,607 s each on 16 vCPUs (AMD EPYC, Intel Xeon).", "single points in our DFT code, with searches for lower electronic states, by r²SCAN+rVV10, rev-vdW-DF2, RPBE, 5 runs (1 to 81 atoms): 107 to 1,647 s each on 16 vCPUs (AMD EPYC, Intel Xeon).", "HSE06+rVV10 single point in our DFT code, started from r²SCAN+rVV10's, with searches for lower electronic states, 5 runs (1 to 81 atoms): 30 to 129 s each on one H200.", "single points in our DFT code, with searches for lower electronic states, by r²SCAN+rVV10 (80 atoms): 494 s on 16 vCPUs (Intel Xeon).", "r²SCAN+rVV10 relaxation of the solid metal in our DFT code (1 atoms): 8 s on 8 vCPUs (AMD EPYC)."]}